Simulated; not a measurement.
{"step": "Cu(hfac)(cod)* → Cu(cod)* + hfac*", "covered_by": "Cu*, 40 in the cell, or 21.9 a nm²", "abbreviations": {"cod": "1,5-cyclooctadiene, C8H12", "hfac": "hexafluoroacetylacetonate, C5HO2F6"}, "face": "θ-CuAl₂(001)", "about": "Part of a network of reactions for the thermal atomic layer deposition of CuAl2 on itself. The slab was cut from the crystal at rev-vdW-DF2's lattice (a = 6.044, c = 4.870 Å), and is 7.1 Å thick, with its lowest 55% of atoms held and Al outermost. In rev-vdW-DF2 it had the lowest surface energy of 29 endings of 9 low-index faces that aren't polar, each in its smallest cell, at chemical potentials midway between those of the film's equilibria with its two neighbouring solids. In rev-vdW-DF2's tests of this slab with Cl, CO and an adatom, a finer k-mesh than the energies' moved an energy of adsorption by up to 0.07 eV (5.8%), a wider cell (where the site was the same) by 0.02 eV (1.8%), and more held layers by 0.10 eV (8.0%), where the percentages are of those energies' mean size. The film is taken to be this form of the crystal, though it may grow in another, or be amorphous.", "method": "Plane-wave PAW DFT in our DFT code. rev-vdW-DF2 made the structures and vibrations, from starts that learned potentials proposed, and r²SCAN+rVV10, optB88-vdW and RPBE are single points on those structures. optB88-vdW is close kin to rev-vdW-DF2, so their agreement shows little. RPBE has no dispersion, so it binds large fragments too weakly, to the slab and to each other. A star marks what is adsorbed. Energies are electronic, with no zero-point energy unless they say so. PET-MAD ran with D3 dispersion. The slab is Al80Cu30, with its lowest 60 atoms held, in a cell of 1.83 nm² by 30 Å, with a dipole correction. Its k-mesh is 2×2 shifted for structures and 3×3 for energies, which are extrapolated from a Gaussian smearing of 0.2 eV. Each energy had a search for lower electronic states. rev-vdW-DF2's also tested for a magnet, and the other methods have spin only where it found one. In a bond or a structure the slab's atoms are marked (s) and the layer's (l), and z is from the slab's highest atom under the layer alone. Atoms count as bonded within 1.22 times the sum of their covalent radii plus 0.1 Å, and hollows of different stacking aren't told apart. Wavenumbers are with the slab held still, so by the reduced mass the stretch of a bond to one of its atoms is too low, by up to about half where that atom is much the lighter. The layer is held still too, so the stretch of a heavy atom's bond to one of its light atoms can be several times too low. The layer serves as the surface. Its atoms stay near their places in the lowest arrangement found in which all touch the slab, and none of the slab's moves by over about 1.8 Å. Each energy is taken against that layer alone. Whatever the equation names is added to the whole layer. Whether such a layer would form, or last at a process's temperature, isn't tested here. Each reactant and product is at its lowest found, in a cell of its own with the whole layer. But Cu(hfac)(cod)* was sought by landing the free molecule, so a lower form may lie behind a barrier. A path may pass through such a form, and the values still count from the given one.", "the_layer_alone_in_rev-vdW-DF2": {"copies_by_their_bonds": {"Cu to 1 Al": 15, "Cu to 4 Al": 12, "Cu to 6 Al and 2 Cu": 3, "Cu to 2 Al": 3, "Cu to 3 Al and 1 Cu": 2, "Cu to 3 Al": 2, "Cu to 7 Al and 2 Cu": 1, "Cu to 6 Al and 1 Cu": 1, "Cu to 6 Al": 1}, "contacts_of_bonding_length_between_copies": {"Cu–Cu": 100}, "it_rebuilds_the_face": "It moves atoms of the slab by up to about 1.6 Å."}, "search": "The learned potential PET-MAD began 32 scans, and refined the lowest. Another search began from a low pose of Cu(hfac)(cod)* that DFT had relaxed. DFT tried only the lowest few paths, and a lower one may exist. Moves between sites are taken to be faster than the step.", "known_errors": ["Against 15 barriers of small molecules on Ru, Rh, Ir and NiAl, derived from measurements (three are those of functionals that match molecular beams, one of them RPBE), the mean absolute error was 0.41 eV (46% of the mean size) in rev-vdW-DF2, 0.50 (55%) in r²SCAN+rVV10, 0.35 (39%) in optB88-vdW and 0.16 (18%) in RPBE. On average rev-vdW-DF2 put the 7 from the gas 0.56 eV (77%) too low, the 5 splittings on the surface 0.29 eV (31%) too low and the 3 recombinations 0.28 eV (22%) too high. In rev-vdW-DF2, 29 differences between them of over 0.2 eV (0.87 on average) were 58% off, and 86% had the right sign. So rev-vdW-DF2 missed our pass mark (0.2 eV and 25%, with differences under 50% off and 85% right in sign). RPBE met it. Trends between faces are barely tested. No measured case had a halogen, a precursor or a large ligand, or was on Mo or a silicide.", "In all 26 whole reactions that were checked against tabulated enthalpies (of metal halides, carbonyls and RuO₄), all four methods put the way from the gaseous precursor to the film too far uphill, by a mean 1.6 to 1.9 eV a molecule (47% to 57% of the mean size). Their spread doesn't show this error, and how it's shared among the steps is unknown.", "That check is of clean faces. Among spectators only two values were checked, water's binding among O on Ru and CO's barrier to burning among O on Rh (with 0.44 of a layer, against the measured 0.5), and the mean absolute error was 0.18 eV (20% of the mean size) in rev-vdW-DF2, 0.33 (37%) in r²SCAN+rVV10, 0.18 (21%) in optB88-vdW and 0.27 (30%) in RPBE. These are too few for a pass.", "A lower arrangement may exist. A fragment that is no step's reactant has seldom had such a start.", "Of 161 random states and tops on covered faces, a search twice as long from another seed found one lower by over 0.1 eV for 29 (18%), by 1.12 eV at most, and only a higher one for 25. It found one for 1 of the 2 that had none.", "In 14 random cases with no spin in the narrower cells, VASP's r²SCAN+rVV10 gave the saddles' heights over their two ends within 0.008 eV of this program's on average (1.0% of their mean size), and 0.04 eV at worst."], "outcome": "The top is a saddle that was converged on DFT's forces, with a negative curvature along its mode. DFT relaxations from its two sides gave the structures before and after it. Those could stop at 0.05 eV/Å, so either may be a shelf and no true minimum. The Cu–O distance is already 2.50 Å in the minimum before this saddle, which is past what counts as a bond. ", "top_above_the_reactants_eV": {"covered": {"rev-vdW-DF2": 0.1, "r²SCAN+rVV10": -0.02, "optB88-vdW": 0.17, "RPBE": 0.25, "range": "0.27 eV, 200% of their mean size (0.19 eV without RPBE)"}}, "top_above_the_free_molecule_eV": {"covered": {"rev-vdW-DF2": -1.98, "r²SCAN+rVV10": -2.76, "optB88-vdW": -2.19, "RPBE": 0.46, "range": "3.22 eV, 174% of their mean size (0.78 eV without RPBE)", "signs": "differ, but only by RPBE's"}}, "rates": {"about": "By transition-state theory, at kT/h over the highest in free energy of the top and the two sides, with no tunnelling, diffusion or count of equivalent paths. Where two fragments meet, a constant is per site, and is to be multiplied by both coverages. The adsorbate's atoms vibrate harmonically on a rigid slab, with imaginary modes and those under 50 cm⁻¹ raised to that, which understates the entropy of what is loosely bound. They leave out the layer's own vibrations and the entropy of its arrangements. The products apart have no energy here, so no rise to them is counted.", "°C": [200, 300, 400], "forward": {"rev-vdW-DF2_zero_point_change_to_the_top_eV": 0.01, "rev-vdW-DF2_prefactor_over_the_top_at_300_°C_per_s": "1.3e+12", "log10_rate_constant_per_s": {"rev-vdW-DF2": [10.9, 11.1, 11.3], "r²SCAN+rVV10": [12.3, 12.3, 12.3], "optB88-vdW": [10.3, 10.6, 10.8], "RPBE": [9.4, 9.9, 10.2], "range": [2.9, 2.4, 2.1], "range_without_RPBE": [2.0, 1.7, 1.5]}}, "from_the_gas": {"about": "Of an ideal gas that is trapped at every collision, and then either leaves or takes this step, on 15 sites a nm².", "collisions_per_site_and_s_at_10_Pa": [4100.0, 3800.0, 3500.0], "log10_chance_per_collision": {"rev-vdW-DF2": [0.0, 0.0, 0.0], "r²SCAN+rVV10": [0.0, 0.0, 0.0], "optB88-vdW": [0.0, 0.0, 0.0], "RPBE": [-11.1, -10.1, -9.4], "range": [11.1, 10.1, 9.4], "range_without_RPBE": [0.0, 0.0, 0.0]}}}, "in_rev-vdW-DF2": {"apart": {"Cu(hfac)(cod)*": "Cu to 4 Cu; O to 1 Cu; C to 1 Cu"}, "along_the_path": {"before": {"eV_against_the_top_on_the_structures_mesh": -0.07, "parting_Cu1–O27_Å": 2.5, "bonded": "Cu to 4 Cu; O to 1 Cu (×2); C to 1 Cu"}, "top": {"eV_against_the_top_on_the_structures_mesh": 0.0, "parting_Cu1–O27_Å": 2.88, "bonded": "Cu to 3 Cu; O to 1 Cu (×2); C to 1 Cu"}, "after": {"eV_against_the_top_on_the_structures_mesh": 0.0, "parting_Cu1–O27_Å": 2.93, "bonded": "Cu to 3 Cu; O to 1 Cu (×2); C to 1 Cu"}}, "at_the_top": {"bonds_to_the_slab_Å": {"Cu1–Cu(l)": [2.43, 2.53, 2.56], "O22–Cu(l)": [2.04], "C24–Cu(l)": [2.25], "O27–Cu(l)": [2.04]}, "own_bonds_Å": {"Cu1–C2": 2.23, "Cu1–C4": 2.28, "C2–C4": 1.37, "C4–C6": 1.51, "C6–C9": 1.56, "Cu1–C12": 2.27, "C9–C12": 1.5, "Cu1–C14": 2.33, "C12–C14": 1.36, "C14–C16": 1.51, "C2–C19": 1.5, "C16–C19": 1.55, "O22–C23": 1.25, "C23–C24": 1.43, "C24–C26": 1.43, "C26–O27": 1.27, "C26–C28": 1.55, "C28–F29": 1.36, "C28–F30": 1.35, "C28–F31": 1.35, "C23–C32": 1.55, "C32–F33": 1.34, "C32–F34": 1.36, "C32–F35": 1.36}, "bader_charge_e": -0.53, "bader_charges_e": {"Cu1": 0.31, "C2": -0.09, "C4": -0.09, "C6": 0.05, "C9": 0.03, "C12": -0.09, "C14": -0.08, "C16": 0.05, "C19": 0.05, "O22": -1.12, "C23": 0.89, "C24": -0.13, "C26": 0.82, "O27": -1.13, "C28": 1.72, "F29": -0.62, "F30": -0.64, "F31": -0.64, "C32": 1.73, "F33": -0.64, "F34": -0.64, "F35": -0.62}, "work_function_eV": {"the_layer_alone": 4.75, "with_it": 4.26}, "wavenumbers_cm-1": "30 35 36 42 43 44 51 57 62 66 78 91 98 113 124 129 153 161 167 192 203 214 217 249 259 266 293 296 322 333 345 398 413 433 474 479 494 494 543 556 623 630 650 661 693 710 718 744 772 808 810 815 844 846 893 902 944 959 974 981 1001 1031 1041 1051 1059 1073 1098 1113 1117 1149 1163 1171 1179 1212 1217 1228 1239 1288 1297 1327 1335 1370 1378 1405 1414 1435 1437 1454 1465 1521 1568 1579 2905 2912 2934 2960 2965 2991 2992 3000 3009 3035 3041 3049 3079", "structure_Å": "Cu1 0.00 0.00 3.57; C2 -1.26 -0.23 5.40; H3 -2.15 0.28 5.01; C4 -1.03 -1.50 4.95; H5 -1.75 -1.91 4.23; C6 0.01 -2.45 5.47; H7 -0.34 -3.48 5.31; H8 0.11 -2.32 6.56; C9 1.41 -2.33 4.79; H10 2.16 -2.82 5.44; H11 1.39 -2.92 3.86; C12 1.86 -0.94 4.45; H13 2.51 -0.87 3.57; C14 1.67 0.19 5.19; H15 2.12 1.12 4.82; C16 1.01 0.23 6.54; H17 1.23 -0.70 7.08; H18 1.47 1.04 7.13; C19 -0.51 0.48 6.50; H20 -0.95 0.20 7.47; H21 -0.69 1.56 6.39; O22 2.11 4.64 4.12; C23 1.19 5.42 4.47; C24 -0.22 5.21 4.43; H25 -0.83 6.00 4.89; C26 -0.77 3.90 4.46; O27 -0.18 2.82 4.16; C28 -2.14 3.76 5.16; F29 -1.95 3.59 6.50; F30 -2.94 4.85 5.02; F31 -2.83 2.69 4.72; C32 1.63 6.73 5.18; F33 2.91 7.04 4.92; F34 0.86 7.79 4.84; F35 1.51 6.57 6.53; Cu(l) -0.84 -1.52 1.73; Cu(l) -1.31 0.90 1.57; Cu(l) 1.06 0.18 1.39; Cu(l) 3.00 4.04 2.38; Cu(l) -1.13 5.38 2.38; Cu(l) 0.62 2.48 2.32"}}, "notes": ["On the clean face's lowest proposed path DFT found no saddle, as it only falls towards the products, so there is no top to compare.", "In RPBE the reactant lies above the free molecule at this structure, so barriers and rates from that state mean little there."], "doubts": ["Some of these results are doubtful; see the notes after them."], "notes_on_the_results": {"doubts": ["Cu(hfac)(cod)* moves distant atoms of the slab or the layer by up to 0.94 Å, so its energy may include a change of the face itself.", "In rev-vdW-DF2 1 of 5 starts of Cu(hfac)(cod)* didn't stay as they were. The lowest of those moved an atom of the surface by 1.9 Å, 0.06 eV above the given state.", "On PET-MAD 15 of 112 starts of Cu(hfac)(cod)* broke up, so it may split as it lands. Its state is only the lowest that stayed whole.", "In rev-vdW-DF2 4 of 5 starts of Cu(hfac)(cod)* on the clean face didn't stay as they were. The lowest of those became Cu(cod)* + hfac*, 0.62 eV below the given state, which may be short-lived.", "On PET-MAD 19 of 112 starts of Cu(hfac)(cod)* on the clean face broke up, so it may split as it lands. Its state is only the lowest that stayed whole.", "On a rigid slab the saddle has no imaginary mode, so its lowest one is left out of the rates.", "The top moves distant atoms of the slab or the layer by up to 0.94 Å, so its energy may include a change of the face itself.", "The top is taken against the reactant's rearranged layer too.", "The layer itself may not last. In rev-vdW-DF2 a structure of it in which one of the slab's atoms left its site lay 0.98 eV lower, and was set aside."]}, "run_times": ["a search for a fragment's layers with the learned potential PET-MAD (153 atoms): 6,309 s on 16 vCPUs (AMD EPYC).", "anneals by molecular dynamics, and relaxations with a learned potential, and not DFT (150 atoms): 49 s on one shared H100.", "relaxations with a learned potential, and not DFT (150 atoms): 2 s on one shared H100.", "rev-vdW-DF2 relaxation of a slab in our DFT code, 5 runs (150 atoms): 261 to 1,062 s each on 16 vCPUs (AMD EPYC, Intel Xeon).", "a run of our DFT code that needed more memory, 4 runs (150 to 185 atoms): 271 to 435 s each on 16 vCPUs (AMD EPYC, Intel Xeon).", "rev-vdW-DF2 single point on a slab in our DFT code, with a search for lower electronic states, 4 runs (150 to 185 atoms): 284 to 727 s each on 32 vCPUs (AMD EPYC, Intel Xeon).", "a search for a fragment's poses with the learned potential PET-MAD (185 atoms): 3,060 s on 16 vCPUs (AMD EPYC).", "a search for a step's saddles with the learned potential PET-MAD, 2 runs (185 atoms): 1,415 to 2,638 s each on 16 vCPUs (AMD EPYC, Intel Xeon).", "rev-vdW-DF2 search for a saddle and its ends in our DFT code, with the learned potential PET-MAD choosing the steps, 3 runs (185 atoms): 1,034 to 5,012 s each on 16 vCPUs (Intel Xeon).", "r²SCAN+rVV10 single point on a slab in our DFT code, with a search for lower electronic states, 3 runs (150 to 185 atoms): 539 to 1,049 s each on 16 vCPUs (Intel Xeon).", "optB88-vdW single point on a slab in our DFT code, with a search for lower electronic states, 3 runs (150 to 185 atoms): 149 to 807 s each on 16 vCPUs (AMD EPYC, Intel Xeon).", "RPBE single point on a slab in our DFT code, with a search for lower electronic states, 3 runs (150 to 185 atoms): 136 to 192 s each on 16 vCPUs (AMD EPYC, Intel Xeon).", "rev-vdW-DF2 single point on a slab in our DFT code, with a search for lower electronic states, 2 runs (150 atoms): 139 to 217 s each on 16 vCPUs (Intel Xeon).", "rev-vdW-DF2 force constants of an adsorbate by finite differences in our DFT code, 6 runs (185 atoms): 2,004 to 5,954 s each on 16 vCPUs (Intel Xeon)."]}